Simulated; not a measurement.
{"formula": "C13H16FN5O2S2", "space_group": "P-1", "property": "relaxed structure and formation energy", "method": {"name": "r²SCAN+rVV10", "program": "dft", "known_error": "On molecular and organic crystals with hydrogen in our tests, none with a Hubbard U, it put 14 formation energies 0.1 eV per atom below their measured enthalpies, and made volumes 5% too small, on average. Its competing phases and elements may have used any of our builds. Put on one zero, their energies agreed within 0.13 meV per atom in nine of ten, but about one magnetic run in fifty ended in another state."}, "notes": ["The hull is built from a list of measured and predicted phases of these elements, in the same method. Most of those were relaxed by a learned potential and then loosely by DFT, which in a few left the potential's cell as it was.", "The formation energy leaves out zero-point energy, which matters with so much hydrogen, and in our tests those of compounds rich in N–H bonds lay 0.06 to 0.19 eV per atom below their measured enthalpies.", "The cohesive energy is relative to free atoms, and not to free molecules.", "An organic compound can lie far above the hull and still keep, since its bonds change only over high barriers.", "The groups are judged by their atoms' distances, and leave out bonds to metals.", "A label such as C1 counts that element's sites, in the structure's order.", "The formation energy is relative to graphite, H₂ molecules, O₂ molecules, N₂ molecules, orthorhombic S₈ and F₂ molecules.", "Our list of phases has no other structure of this formula, so none was compared.", "In a crystal of molecules, the gap in r²SCAN+rVV10 was typically 35 to 45% narrower than by G₀W₀ in our tests."], "values": {"formation_energy_eV_per_atom": -0.164, "energy_above_hull_meV_per_atom": 274, "cohesive_energy_eV_per_atom": 4.63, "band_gap_eV": 3.32, "gap_is_direct": false, "least_direct_gap_eV": 3.34, "density_g_per_cm3": 1.59, "volume_Å3_per_atom": 9.58, "magnetic_order": "none", "covalent_groups_of_non_metals_per_formula_unit": {"C13H16FN5O2S2": 1}, "dimensions_of_bonding": 0, "is_polar": false, "nearest_neighbours_Å": {"H–N": 1.01, "C–H": 1.08, "N–N": 1.27, "C–N": 1.32, "C–F": 1.35, "C–C": 1.38, "O–S": 1.44, "N–S": 1.61}, "neighbours": {"C1 and C6": "2 H at 1.09 to 1.10 Å (107 to 109° apart), 1 N at 1.47 Å and 1 C at 1.52 Å (N–C–C 113°)", "C2 and C4": "3 H at 1.09 Å and 1 C at 1.52 Å", "C3": "1 N at 1.34 Å, 1 C at 1.42 Å (N–C–C 133°) and 1 S at 1.74 Å", "C5, C8, C9 and C11": "1 H at 1.08 Å and 2 C at 1.38 to 1.39 Å (C–C–C 118 to 120°)", "C7": "2 C at 1.39 Å (122° apart) and 1 S at 1.76 Å", "C10": "1 F at 1.35 Å and 2 C at 1.38 and 1.39 Å", "C12": "2 N at 1.32 and 1.33 Å (127° apart) and 1 C at 1.47 Å", "C13": "1 N at 1.35 Å and 2 C at 1.42 and 1.47 Å", "H1, H2, H3, H4, H5, H7, H8, H9, H10, H12, H13, H14, H15 and H16": "1 C at 1.08 to 1.10 Å", "H6": "1 N at 1.01 Å, facing 1 O at 2.06 Å (N–H···O 141°)", "H11": "1 N at 1.02 Å, facing 1 N at 2.14 Å (N–H···N 167°)", "O1 and O2": "1 S at 1.44 to 1.46 Å", "N1": "3 C (1 at 1.34 and 2 at 1.47 Å)", "N2": "1 N at 1.27 Å and 1 S at 1.72 Å (N–N–S 111°)", "N3": "2 H at 1.01 and 1.02 Å (118° apart) and 1 C at 1.33 Å", "N4": "1 C at 1.32 Å and 1 S at 1.61 Å (C–N–S 123°)", "N5": "1 N at 1.27 Å and 1 C at 1.35 Å (N–N–C 117°)", "S1": "1 N at 1.72 Å and 1 C at 1.74 Å (N–S–C 93°)", "S2": "2 O at 1.44 and 1.46 Å (117° apart), 1 N at 1.61 Å and 1 C at 1.76 Å", "F": "1 C at 1.35 Å"}, "lowest_mixture_of_other_formulas": [{"formula": "C", "share_of_atoms": 0.299}, {"formula": "NH4CH2O2N", "space_group": "Ibam", "share_of_atoms": 0.282, "formation_energy_eV_per_atom": -0.731, "structure_is_from": "the Materials Project"}, {"formula": "NH4F", "space_group": "P-43m", "share_of_atoms": 0.154, "formation_energy_eV_per_atom": -0.962, "structure_is_from": "our own calculations"}, {"formula": "(NH4)2S5", "space_group": "P2_1/c", "share_of_atoms": 0.128, "formation_energy_eV_per_atom": -0.3, "structure_is_from": "the Materials Project"}, {"formula": "(NH4)2S", "space_group": "Fm-3m", "share_of_atoms": 0.094, "formation_energy_eV_per_atom": -0.377, "structure_is_from": "OQMD"}, {"formula": "C3H6N6", "space_group": "P2_1/c", "share_of_atoms": 0.043, "formation_energy_eV_per_atom": -0.23}], "energy_above_that_mixture_meV_per_atom": 274}, "structure": {"cell": {"a": 8.727, "b": 9.851, "c": 9.826, "alpha": 91.05, "beta": 105.74, "gamma": 111.91}, "sites": [["C", "2i", -0.0067, 0.2466, 0.2891], ["C", "2i", 0.061, 0.288, 0.4501], ["C", "2i", 0.252, 0.6859, 0.7917], ["C", "2i", 0.281, 0.0572, 0.7262], ["C", "2i", 0.2707, 0.731, 0.1613], ["C", "2i", 0.2953, 0.9489, 0.8317], ["C", "2i", 0.2816, 0.8216, 0.277], ["C", "2i", 0.3126, 0.6091, 0.1846], ["C", "2i", 0.3332, 0.7925, 0.4162], ["C", "2i", 0.3625, 0.5815, 0.3241], ["C", "2i", 0.3737, 0.6699, 0.4406], ["C", "2i", 0.4091, 0.2006, 0.1494], ["C", "2i", 0.4204, 0.6849, 0.8398], ["H", "2i", -0.0028, 0.196, 0.5024], ["H", "2i", 0.0189, 0.1521, 0.2591], ["H", "2i", 0.0387, 0.3838, 0.4829], ["H", "2i", 0.0579, 0.337, 0.2345], ["H", "2i", 0.1467, 0.0418, 0.6759], ["H", "2i", 0.153, 0.1384, 0.0387], ["H", "2i", 0.1999, 0.3144, 0.4868], ["H", "2i", 0.2273, 0.755, 0.0539], ["H", "2i", 0.2435, 0.9658, 0.9177], ["H", "2i", 0.3381, 0.0472, 0.6427], ["H", "2i", 0.2936, 0.2941, -0.0086], ["H", "2i", 0.3075, 0.5358, 0.0986], ["H", "2i", 0.349, 0.1695, 0.7824], ["H", "2i", 0.3413, 0.864, 0.5051], ["H", "2i", 0.4294, 0.964, 0.878], ["H", "2i", 0.4139, 0.6437, 0.5473], ["O", "2i", 0.0875, 0.9336, 0.1111], ["O", "2i", 0.1887, 0.0176, 0.3703], ["N", "2i", 0.1942, 0.7939, 0.7669], ["N", "2i", 0.2732, 0.4435, 0.8394], ["N", "2i", 0.2744, 0.216, 0.0581], ["N", "2i", 0.4048, 0.0986, 0.2351], ["N", "2i", 0.4201, 0.5505, 0.8662], ["S", "2i", 0.1089, 0.5043, 0.7795], ["S", "2i", 0.226, 0.9748, 0.2457], ["F", "2i", 0.399, 0.4613, 0.3469]], "relaxed_in": "r²SCAN+rVV10", "before_relaxation": {"source": "a measured one from the Crystallography Open Database", "space_group": "P-1", "cell": {"a": 8.904, "b": 10.016, "c": 10.308, "alpha": 90.19, "beta": 108.34, "gamma": 112.27}, "sites": [["C", "2i", 0.0018, 0.2547, 0.3052], ["C", "2i", 0.0721, 0.3041, 0.4582], ["C", "2i", 0.2484, 0.6879, 0.7868], ["C", "2i", 0.2652, 0.0476, 0.712], ["C", "2i", 0.2737, 0.7309, 0.1586], ["C", "2i", 0.2844, 0.9449, 0.8159], ["C", "2i", 0.288, 0.8231, 0.2663], ["C", "2i", 0.3215, 0.6149, 0.1857], ["C", "2i", 0.3478, 0.7998, 0.4015], ["C", "2i", 0.3793, 0.5941, 0.3202], ["C", "2i", 0.3944, 0.6836, 0.4295], ["C", "2i", 0.4131, 0.1963, 0.1466], ["C", "2i", 0.416, 0.6903, 0.8385], ["H", "2i", 0.0139, 0.228, 0.5034], ["H", "2i", 0.0304, 0.1738, 0.2871], ["H", "2i", 0.0538, 0.3897, 0.4762], ["H", "2i", 0.0572, 0.3337, 0.2597], ["H", "2i", 0.147, 0.0364, 0.6769], ["H", "2i", 0.194, 0.156, 0.04], ["H", "2i", 0.1936, 0.3259, 0.4925], ["H", "2i", 0.2319, 0.747, 0.068], ["H", "2i", 0.2445, 0.9638, 0.8885], ["H", "2i", 0.2988, 0.0259, 0.6373], ["H", "2i", 0.301, 0.276, 0.007], ["H", "2i", 0.3145, 0.553, 0.1146], ["H", "2i", 0.3376, 0.146, 0.7553], ["H", "2i", 0.3566, 0.8621, 0.4732], ["H", "2i", 0.4056, 0.9632, 0.8574], ["H", "2i", 0.435, 0.6661, 0.5198], ["O", "2i", 0.0955, 0.9298, 0.0968], ["O", "2i", 0.1884, 0.0109, 0.3442], ["N", "2i", 0.1867, 0.7909, 0.7542], ["N", "2i", 0.2718, 0.4526, 0.8459], ["N", "2i", 0.2807, 0.2107, 0.0534], ["N", "2i", 0.4082, 0.096, 0.2293], ["N", "2i", 0.4196, 0.5593, 0.8718], ["S", "2i", 0.1092, 0.509, 0.78], ["S", "2i", 0.2296, 0.9713, 0.2308], ["F", "2i", 0.423, 0.4794, 0.3463]]}}, "measured": ["The calculation began from the structure of COD 4034551 (Filimonov et al., The Journal of organic chemistry, 2019, doi:10.1021/acs.joc.9b01599)."], "notes_on_the_results": {"notes": ["DFT reaches this structure both by itself and after a learned potential has taken the relaxation's first steps. No distortion of lower symmetry was looked for, except any that an order of spins or orbitals brings, so the crystal may be unstable against one.", "Its volume ends 7% smaller than in the measured structure from which it began. The calculation leaves out thermal and zero-point expansion.", "The strongest bonds, judged by their lengths, form separate C₁₃H₁₆O₂N₅S₂F groups, and the shortest contact between those is H–O at 2.06 Å. Between atoms other than H it is O–N at 2.91 Å.", "The NH₄F in the mixture lies 11 meV per atom below a measured form, which is in space group P6_3mc (COD 2107259).", "No moments survive from a start with parallel spins.", "The band gap is indirect, from the zone-boundary point k = (0.5, 0, 0) to Γ. The least direct gap lies at the zone-boundary point k = (−0.5, 0.5, 0.5). Here k is in the reciprocal axes of the conventional cell."]}, "run_times": {"relaxation_and_ground_state": ["The learned potential PET-MAD, first guess at the structure, which DFT may not use (78 atoms): 65 s on 4 vCPUs (AMD EPYC).", "r²SCAN+rVV10 single point, 2 runs (78 atoms, 12 k-points, spin-polarised): 38 s each on 16 vCPUs (Intel Xeon).", "r²SCAN+rVV10 relaxation, 4 runs (78 atoms): from 22 s (12 k-points, 2 steps) to 1.7 min (12 k-points, 19 steps) on 16 vCPUs, summing to 4.3 min.", "r²SCAN+rVV10 single point with band energies, 2 runs (78 atoms, 12 k-points): 69 s (bands at 68 k-points) and 99 s (bands at 69 k-points) on 16 vCPUs (Intel Xeon).", "Together these used 2.3 vCPU-hours."]}}